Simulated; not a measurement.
{"formula": "Na2MoO4", "space_group": "Fd-3m", "property": "a structure, formation energy and energy above competing phases from up to four learned potentials", "method": {"name": "a look by learned potentials, starting from the crystal as relaxed in r²SCAN", "program": "UPET 0.3.1; MACE 0.3.16; ASE 3.30", "run_in": "the learned potential PET-MAD", "as_run": ["Learned potentials relaxed the crystal again, with its symmetry kept, so the structure and all values here come from their relaxations and not from DFT's. They give no moments and no gap. This is PET-MAD's structure."], "in_general": "Up to four learned potentials, and not DFT, relax the crystal, its elements and its likeliest competing phases: PET-MAD 1.6 and PET-OMATPES, which learned r²SCAN, and PET-OMat and MACE-MPA-0, which learned PBE. The first that suits it gives the values. None has dispersion or tells magnetic orders apart. For nine in ten dense, nonmagnetic crystals, volume was within 1% of r²SCAN's, and energy above competing phases within 25 meV per atom. ASE relaxes each structure, and our own scripts compare their energies. A gas is taken as a solid, with a fixed correction to r²SCAN's gas in the potentials that learned that functional."}, "notes": ["potential | learned from | space group | volume (Å³ per atom) | formation energy (eV per atom) | height above the lowest mixture (meV per atom) | height above the formula's lowest other listed structure (meV per atom)", "Fixed settings of the potentials' relaxations of a crystal and its competing phases, unless a run says otherwise: BFGS moves the atoms and the cell together, in steps of up to 0.15 Å, until the forces are under 0.003 eV/Å or ten energies in a row lie within 0.04 meV per atom. It stops after 300 steps, or fewer in a cell of over 20 atoms, and has then settled only if its energy moved by under 2 meV per atom in the last fifth of those steps."], "structure": {"origin_choice": 2, "cell": {"a": 9.067}, "sites": [["Na", "16c", 0, 0, 0], ["Mo", "8b", 0.375, 0.375, 0.375], ["O", "32e", 0.2621, 0.2621, 0.2621]], "relaxed_in": "r²SCAN", "starting_structure": "a measured one from the Crystallography Open Database"}, "values": {"volume_in_a_learned_potential_at_its_own_relaxed_structure_in_Å³_per_atom": 13.25, "formation_energy_in_a_learned_potential_at_its_own_relaxed_structures_in_eV_per_atom": -2.234, "energy_above_competing_phases_in_a_learned_potential_at_its_own_relaxed_structures_in_meV_per_atom": -98}, "notes_on_the_results": {"notes": ["Learned potentials relaxed the crystal again, with its symmetry kept, so the structure and all values here come from their relaxations and not from DFT's. They give no moments and no gap. This is PET-MAD's structure.", "Relaxed Na₂MoO₄: space group Fd-3m, 14 atoms in the primitive cell, 13.25 Å³ per atom, 3.69 g/cm³", "{\"group\": \"Fd-3m\", \"origin\": 2, \"cell\": {\"a\": 9.054}, \"sites\": [[\"Na\", \"16c\", 0, 0, 0], [\"Mo\", \"8b\", 0.375, 0.375, 0.375], [\"O\", \"32e\", 0.2619, 0.2619, 0.2619]]}", "Neighbours: Na has 6 O at 2.38 Å [NaO₆ octahedron, angles 85 to 95°]. Mo has 4 O at 1.77 Å [MoO₄ tetrahedron]. O has 1 Mo at 1.77 Å and 3 Na at 2.38 Å. The shortest Na–Na distance is 3.20 Å, Na–Mo 3.75 Å and Mo–Mo 3.92 Å.", "PET-MAD | r²SCAN | Fd-3m | 13.25 | −2.234 | −98 | −29", "PET-OMATPES | r²SCAN | Fd-3m | 13.19 | −2.243 | −103 | −37", "PET-OMat | PBE | Fd-3m | 13.93 | not given | not given | −14", "MACE-MPA-0 | PBE | Fd-3m | 14.10 | not given | not given | −11", "Each potential's energies are on its own scale. It relaxed the elements too, and the listed phases that were likeliest to compete: 3 compounds of other formulas and 2 other structures of this formula. In PET-MAD the energy above these competing phases is −98 meV per atom, which is the height above the mixture.", "PET-OMat and MACE-MPA-0 learned the oxides and fluorides of Mo with a Hubbard U and the metal without, so those energies can't be compared. Given the above, the following numbers count as no result, and can be far off. PET-OMat gave a formation energy of −1.352 eV per atom and a height of −87 meV per atom above the lowest mixture. MACE-MPA-0 gave a formation energy of −1.249 eV per atom and a height of −88 meV per atom above the lowest mixture.", "In each potential, the lowest mixture is 52% Na₂Mo₂O₇ (from the Materials Project, space group Cmce) and 48% Na₄MoO₅ (space group P-1), by atoms. In PET-MAD and PET-OMat, the formula's lowest other listed structure is Na₂MoO₄ (from the Materials Project, space group Fddd). In PET-OMATPES and MACE-MPA-0, it is Na₂MoO₄ (structure by analogy, space group Cmcm).", "Relaxing the crystal took 7 steps in PET-MAD, 6 steps in PET-OMATPES (from PET-MAD's result), 7 steps in PET-OMat and 9 steps in MACE-MPA-0."]}, "run_times": {"this_calculation": ["The learned potentials MACE-MPA-0, PET-MAD, PET-OMat and PET-OMATPES, relaxation in each, 11 runs: from 16 s (1 atom) to 87 s (44 atoms) on 4 vCPUs (AMD EPYC), summing to 8.3 min."]}}